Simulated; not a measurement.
{"formula": "S", "space_group": "R-3", "property": "relaxed structure and ground state", "method": {"name": "rVV10", "program": "VASP 6.6.1", "in_general": "The crystal is relaxed with density functional theory in VASP, a plane-wave PAW code, using rVV10, a nonlocal van der Waals functional, with spin. DFT starts from a learned potential's guess (PET-MAD or PET-OMat) where that lies near the starting structure, and from the starting structure too where the guess goes far. A few collinear magnetic orders are tried wherever a moment survives, and the relaxation keeps the starting symmetry unless such an order lowers it. All this is at 0 K, for perfectly ordered crystals, without zero-point energy, spin–orbit coupling or a Hubbard U. VASP gives the energies, forces and stresses, and our own optimiser moves the atoms and the cell, with the stress corrected for the finite cutoff."}, "values": {"volume_Å3_per_atom": 23.26, "density_g_per_cm3": 2.29, "formation_energy_eV_per_atom": 0.036, "band_gap_eV": 1.7, "least_direct_gap_eV": 1.85, "magnetic_order": "none"}, "structure": {"cell": {"a": 10.702, "c": 4.221}, "sites": [["S", "18f", 0.0422, 0.1946, 0.1072]], "relaxed_in": "rVV10", "starting_structure": "a measured one from the Crystallography Open Database", "before_relaxation": {"space_group": "R-3", "cell": {"a": 10.818, "c": 4.28}, "sites": [["S", "18f", 0.0428, 0.1882, 0.1055]]}}, "measured": ["Measured at an unlisted temperature: a = 10.818 Å and c = 4.280 Å (Donohue et al., Journal of the American Chemical Society, 1961; COD 9012311). The relaxed volume is 3.5% smaller. In the measured cell, the relaxed fractional coordinates put every atom within 0.08 Å of its measured place."], "notes_on_the_results": {"notes": ["Relaxed S: space group R-3, 6 atoms in the primitive cell, 23.26 Å³ per atom, 2.29 g/cm³", "Neighbours: S has 2 S at 2.10 Å (103° apart).", "The strongest bonds, judged by their lengths, form separate S₆ groups, and the shortest contact between those is S–S at 3.35 Å.", "Formation energy: 0.036 eV per atom, from orthorhombic S₈ (space group Fddd).", "Magnetism: no moments survive from a start with parallel spins.", "Band gap (rVV10): 1.70 eV, indirect, from the zone-boundary point k = (0, 1, 0.5) to a point near k = (0.48, −0.41, 0.15). The least direct gap is 1.85 eV, at the zone-boundary point k = (0, 1, 0.5). Here k is in the reciprocal axes of the conventional cell."]}, "run_times": {"this_calculation": ["VASP, rVV10 single point (6 atoms, 54 k-points, spin-polarised, light settings): 23 s on 16 vCPUs (AMD EPYC).", "The learned potential PET-OMat, finite-difference Hessian to precondition DFT's relaxation, 3 runs (6 atoms): 11 s each on 4 vCPUs (Intel Xeon), summing to 33 s.", "VASP, rVV10 relaxation, 3 runs (6 atoms): from 80 s (54 k-points, 3 steps) to 1.9 min (54 k-points, 7 steps) on 16 vCPUs, summing to 4.8 min.", "VASP, rVV10 single point with band energies (6 atoms, 112 k-points, bands at 140 k-points): 75 s on 16 vCPUs (Intel Xeon).", "Together these used 1.7 vCPU-hours."]}}